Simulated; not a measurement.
{"formula": "La2Ru3PtGe4", "space_group": "P-4m2", "property": "optical response and colour of a metal", "method": {"name": "r²SCAN", "program": "dft", "known_error": "In our tests on 21 metals, its reflectance near 633 nm missed the measured one by 4 percentage points in the median, but by 19 to 28 in copper, TiN and AuAl₂, and in an earlier test by 38 in VN."}, "notes": ["The spectrum is that of independent particles, without local fields or spin–orbit coupling. The free electrons' damping isn't calculated, but taken as 0.1 eV. The transitions between bands are smeared by 0.1 eV, and their lifetimes, which would smooth peaks and dips, are left out.", "A reflectance is a flat surface's at normal incidence, and the colour is that of its mirror reflection in daylight. They and ε are means over polarisations. The film is free-standing and has that mean ε, and the sunlight is AM1.5G. The sphere is far smaller than the wavelength, and a value for a range is a mean over photon energy.", "r²SCAN misplaces the f levels of La, so the transitions from or to them are unreliable.", "The lowest plasmon is taken as the first energy at which ε₁ rises through zero with an ε₂ under 2, or under 5 if that zero is sharp. The strongest peak of energy loss can lie far higher. Over 8 eV ε₁ often grazes zero, so the plasmon can be many eV wide, and another zero could have counted. Its energy hasn't been tested against measurement."], "values": {"unscreened_plasma_energy_of_free_electrons_eV": 3.26, "least_unscreened_plasma_energy_over_polarisations_eV": 2.67, "polarisation_of_plasmon_and_onset": "along c", "lowest_plasmon_eV": 14.59, "interband_onset_eV": null, "reflectance_percent": {"450 nm": 39, "550 nm": 47, "633 nm": 45, "650 nm": 44}, "permittivity_at_633_nm": {"ε1": 6.3, "ε2": 16}, "interband_ε2": {"0.5 eV": 39, "0.75 eV": 34, "1 eV": 23, "1.25 eV": 17, "1.5 eV": 15, "2 eV": 17, "3 eV": 12, "5 eV": 10}, "colour_CIELAB": {"L*": 74, "a*": -4, "b*": 7, "C*": 8}, "sunlight_absorbed_by_an_opaque_piece_percent": 49, "daylight_through_a_10_nm_film_percent": 28, "width_of_hyperbolic_range_eV": 0.0, "absorption_of_a_small_sphere_in_water_um2_per_um3": {"400 to 700 nm": 15, "700 to 1350 nm": 7.2}, "mean_interband_ε2_from_800_to_2500_nm": 24}, "structure": {"cell": {"a": 4.261, "c": 10.407}, "sites": [["La", "2g", 0, 0.5, 0.2419], ["Ru", "1a", 0, 0, 0], ["Ru", "1b", 0.5, 0.5, 0], ["Ru", "1c", 0.5, 0.5, 0.5], ["Pt", "1d", 0, 0, 0.5], ["Ge", "2g", 0, 0.5, 0.6248], ["Ge", "2g", 0, 0.5, 0.8878]], "relaxed_in": "r²SCAN", "starting_structure": "a calculated one, made by putting other elements into a structure from the Materials Project or the Crystallography Open Database and relaxing it with the learned potential PET-OMat"}, "ground_state": {"method": "r²SCAN", "program": "dft", "energy_above_hull_meV_per_atom": 21, "magnetic_order": "none"}, "notes_on_the_results": {"notes": ["The free electrons' plasma energy is 3.26 eV (2.7 across c and 4.2 along c). The plasmon is given for light polarised along c, where the crystal conducts best. That polarisation's ε₁ first rises through zero at 1.79 eV, but with an ε₂ of 8.3 that is too damped to count as a plasmon. The lowest zero that is sharp, or has little loss, is the plasmon at 14.59 eV.", "For light polarised along c, the ε₂ of the transitions between bands is already over 1 at 0.3 eV, the lowest energy that is looked at, so no onset is given. A clear window, in which it stays under 1 just above the plasmon, is looked for only where the plasmon lies under 5 eV.", "At 633 nm, by axis, ε is 8.2 + 20i across c and 2.6 + 8.6i along c. Depending on the polarisation, it reflects 49% across c and 35% along c, a contrast of 14 points.", "The absorption of a small sphere of it in water has no strong, clear peak between 0.5 and 5 eV, but rises to 43 μm² per μm³ by 5 eV. The sphere's plasmon needs ε₁ near −3.5 and a small ε₂.", "From 5.53 eV to 6.81 eV, ε₁ is negative for one polarisation and positive for another, and that is the widest of several such stretches. But to count as hyperbolic it has to be larger in size than ε₂ in both, and no such range is 0.05 eV wide. Within that stretch it comes nearest at 6.40 eV, where ε is 0.89 + 7.5i across c and −1.4 + 8.5i along c."]}, "run_times": {"this_property": ["r²SCAN single point with independent-particle optics (10 atoms, 294 k-points, 147-point k-mesh for the optics, 174 bands, k·p interpolation between the k-points): 1.9 min on 4 vCPUs (AMD EPYC)."]}}